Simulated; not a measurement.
{"formula": "Ag2BeSnS4", "space_group": "I-42m", "property": "Seebeck coefficient against doping and temperature", "of": {"carriers": "electrons"}, "method": {"name": "Boltzmann equation at a constant relaxation time, on HSE06's bands with spin–orbit coupling, as our own script fitted them to its levels and r²SCAN's", "program": "The DFT code and BoltzTraP2 26.3.1", "known_error": "In our tests on 16 doped crystals with gaps under 1 eV in r²SCAN, it missed 66 measured coefficients by 20 μV/K in the median, and nine in ten by under 70."}, "notes": ["BoltzTraP2 interpolated the bands from 125 k-points that symmetry leaves distinct, and misses further points near the edges by about 1 meV.", "Each mass is that of one parabolic band with as many electrons and the same conductivity or Seebeck coefficient.", "The values without an axis are for grains of all orientations side by side.", "While one sign of carrier conducts, the coefficient depends on how the relaxation time changes with energy, and not on its length. The second set of values has scattering in proportion to the density of states, which in doped crystals missed measurements by more, nearly always falling short, and sometimes had the wrong sign.", "Doping only moves the Fermi level in the static crystal's bands, which is crude at 10²¹ per cm³. Phonon drag and polarons are left out, and whether the crystal can be so doped or so heated isn't calculated.", "The remaining notes are on the crystal's structure and ground state.", "r²SCAN puts Cu's and Ag's filled d levels too high, so such a compound's gap is typically 0.6 to 1.1 eV too narrow, and can close."], "caution": "Some of these results are doubtful; see the notes after them.", "values": {"net_doping_per_cm3": [1e+18, 1e+19, 1e+20, 1e+21], "seebeck_coefficient_microvolt_per_K": {"300 K": [-312, -135, -40, null], "600 K": [-407, -218, -90, null], "900 K": [-478, -286, -143, null]}, "seebeck_coefficient_with_scattering_by_density_of_states_microvolt_per_K": {"300 K": [-259, -92, -9, null], "600 K": [-346, -159, -20, null], "900 K": [-399, -206, -44, null]}, "seebeck_coefficient_by_axis_microvolt_per_K": {"a": {"300 K": [-312, -136, -41, null], "600 K": [-408, -219, -94, null], "900 K": [-482, -290, -150, null]}, "c": {"300 K": [-311, -134, -37, null], "600 K": [-403, -214, -77, null], "900 K": [-464, -271, -115, null]}}, "conductivity_over_relaxation_time_1e18_per_ohm_m_s": {"300 K": [0.11, 1.1, 8.3, null], "600 K": [0.1, 1.0, 8.0, null], "900 K": [0.091, 0.89, 7.4, null]}, "conductivity_over_relaxation_time_by_axis_1e18_per_ohm_m_s": {"a": {"300 K": [0.13, 1.3, 9.9, null], "600 K": [0.12, 1.2, 9.6, null], "900 K": [0.11, 1.1, 9.0, null]}, "c": {"300 K": [0.074, 0.71, 5.2, null], "600 K": [0.066, 0.64, 4.8, null], "900 K": [0.057, 0.55, 4.2, null]}}, "undoped_seebeck_coefficient_microvolt_per_K": {"900 K": -522}, "undoped_seebeck_coefficient_with_scattering_by_density_of_states_microvolt_per_K": {"900 K": -791}, "undoped_seebeck_coefficient_by_axis_microvolt_per_K": {"a": {"900 K": -567}, "c": {"900 K": -368}}, "undoped_conductivity_over_relaxation_time_1e18_per_ohm_m_s": {"900 K": 0.001}, "undoped_conductivity_over_relaxation_time_by_axis_1e18_per_ohm_m_s": {"a": {"900 K": 0.0012}, "c": {"900 K": 0.00068}}, "undoped_carriers_of_each_sign_per_cm3": {"900 K": 9000000000000000.0}, "fermi_level_above_the_conduction_band_bottom_eV": {"300 K": [-0.03, 0.06, 0.27, null], "600 K": [-0.11, 0.02, 0.25, null], "900 K": [-0.23, -0.04, 0.21, null]}, "conductivity_mass_in_electron_masses": {"300 K": [0.25, 0.26, 0.34, null], "600 K": [0.27, 0.28, 0.35, null], "900 K": [0.31, 0.32, 0.38, null]}, "seebeck_mass_in_electron_masses": {"300 K": [0.24, 0.24, 0.29, null], "600 K": [0.25, 0.26, 0.34, null], "900 K": [0.3, 0.3, 0.41, null]}, "highest_power_factor_over_relaxation_time_1e10_W_per_m_K2_s": {"300 K": 4.7, "600 K": 14, "900 K": 27}, "doping_at_that_power_factor_per_cm3": {"300 K": 4e+20, "600 K": 5e+20, "900 K": 6e+20}, "seebeck_coefficient_at_that_power_factor_microvolt_per_K": {"300 K": -42, "600 K": -70, "900 K": -92}, "with_a_coefficient_of_at_least_100_microvolt_per_K": {"highest_power_factor_over_relaxation_time_1e10_W_per_m_K2_s": {"300 K": 2.0, "600 K": 6.0, "900 K": 26}, "doping_at_that_power_factor_per_cm3": {"300 K": 1e+19, "600 K": 7e+19, "900 K": 5e+20}, "seebeck_coefficient_at_that_power_factor_microvolt_per_K": {"300 K": -135, "600 K": -100, "900 K": -100}}, "gap_of_these_bands_eV": 1.45}, "structure": {"cell": {"a": 5.25, "c": 12.269}, "sites": [["Ag", "4d", 0, 0.5, 0.25], ["Be", "2a", 0, 0, 0], ["Sn", "2b", 0, 0, 0.5], ["S", "8i", 0.2258, 0.2258, 0.108]], "relaxed_in": "r²SCAN", "starting_structure": "a calculated one, made by putting other elements into a structure from the Materials Project or the Crystallography Open Database and relaxing it with the learned potential PET-OMat"}, "ground_state": {"method": "r²SCAN", "program": "dft", "energy_above_hull_meV_per_atom": 36, "magnetic_order": "none"}, "notes_on_the_results": {"notes": ["The bands are r²SCAN's, corrected by a fit to HSE06's own levels at 47 k-points. Near the edges the fit misses a point that is left out of it by about 2 meV, on average.", "The bands have a gap of 1.45 eV, against a gap of 0.78 eV in r²SCAN with spin–orbit coupling.", "Within 0.3 eV of their bottom, the conduction bands have minima at Γ (one valley).", "The undoped values hang on the gap, and the coefficient above all on the assumption that electrons and holes have the same relaxation time. At 900 K they hold only for a perfect crystal, since a real one's defects can outnumber so few carriers. At 900 K the coefficient can be tens of μV/K off, since the sums count no state over 18 kT from the Fermi level. At 300 and 600 K the gap is too wide for the sums to give them.", "A null Seebeck coefficient at one doping is where the Fermi level would lie over 0.5 eV beyond the gap, which wasn't calculated.", "The highest power factor is sought among the dopings of 10¹⁷ to 10²¹ per cm³ that give the coefficient the carriers' own sign, and leave the Fermi level within 0.5 eV of the gap. At 300, 600 and 900 K its coefficient is under 100 μV/K in size, so the carriers' own conduction of heat would leave a poor thermoelectric."]}, "run_times": {"this_property": ["r²SCAN+SOC single point with band energies, 4 runs (8 atoms, 147 k-points): from 8 s (bands at 8 k-points) to 17 s (bands at 32 k-points) on 16 vCPUs (AMD EPYC), summing to 51 s.", "r²SCAN+SOC single point with band energies, 2 runs (8 atoms, 147 k-points): 17 s (bands at 5 k-points) and 19 s (bands at 3 k-points) on 4 vCPUs (AMD EPYC).", "Gaussian-process model of a hybrid's correction to the bands, 3 runs: 1 s each on 4 vCPUs (AMD EPYC), summing to 3 s.", "HSE06+SOC single point with band energies, 2 runs (8 atoms, 32 k-points, light settings): 84 s (bands at 17 k-points) and 1.8 min (bands at 22 k-points) on 16 vCPUs (AMD EPYC).", "BoltzTraP2, band interpolation and Boltzmann transport (8 atoms, 8 bands, 125 irreducible k-points): 5 s on 4 vCPUs (AMD EPYC).", "BoltzTraP2, band interpolation and search for valleys (8 atoms, 8 bands, 125 irreducible k-points): 2 s on 4 vCPUs (AMD EPYC).", "Together these used 67 vCPU-minutes."]}}